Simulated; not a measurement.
{"formula": "C4H6FKN2O6S", "space_group": "P-1", "property": "orbital make-up of the electronic states", "method": {"name": "r²SCAN+rVV10, with Löwdin's projections of the states", "program": "our DFT code", "known_error": "In our tests on 61 crystals, our DFT code and VASP agreed within 0.05 eV on a centre and 1 point on a share nine times in ten, but another choice of orbitals often changes a share by 10 to 60% of itself, and typically moves a centre by 0.1 eV, or by 0.3 for an early metal's d and 0.7 for a metal's p."}, "notes": ["Our DFT code projects the states on free atoms' orbitals, made orthogonal by Löwdin's method, and our own script averages over energy, so counts and shares are approximate.", "A shell's centre is the mean energy of the middle 80% of its filled states, over all its element's atoms, and its marks are the means around their 10% and 90% points. Its count includes its share of the bonds, so a formally empty shell has one too.", "Energies are from the valence-band top, and states are counted down to −12 eV, or −17 for K 3p. A shell may have gaps between its marks, so its centre is a mean and needn't be a level. Weight in a distant band can pull a mark far out, and the centre too.", "The shares of the highest filled and the lowest empty state are means over any states that are degenerate with them. Those within 0.3 eV can differ, since a flatter band nearby can outweigh that state.", "The rest of the states lies in shells that aren't named, such as most elements' outer s, or in no orbital, as between the atoms. Most metals' empty p shells aren't projected on, so their neighbours' counts and shares take in part of that weight.", "The remaining notes are on the crystal's structure and ground state.", "The gap in r²SCAN+rVV10 is typically 20 to 30% too narrow, by our tests."], "caution": "Some of these results are doubtful; see the notes after them.", "structure": {"cell": {"a": 6.538, "b": 8.307, "c": 8.831, "alpha": 70.78, "beta": 74.01, "gamma": 71.89}, "sites": [["K", "2i", 0.1731, 0.152, 0.4166], ["C", "2i", 0.3077, 0.2964, 0.903], ["C", "2i", 0.3754, 0.7169, 0.3336], ["C", "2i", 0.4779, 0.5452, 0.7688], ["C", "2i", 0.4817, 0.8176, 0.1688], ["O", "2i", 0.0485, 0.4835, 0.1934], ["O", "2i", 0.034, 0.7963, 0.116], ["O", "2i", 0.0709, 0.9323, 0.7344], ["O", "2i", 0.1856, 0.3344, 0.6261], ["O", "2i", 0.272, 0.7861, 0.4427], ["O", "2i", 0.4846, 0.6966, 0.7514], ["N", "2i", 0.3552, 0.4552, 0.8985], ["N", "2i", 0.3968, 0.5447, 0.3469], ["H", "2i", 0.0427, 0.0096, 0.8038], ["H", "2i", 0.2082, 0.848, 0.7556], ["H", "2i", 0.2452, 0.231, 1.029], ["H", "2i", 0.2571, 0.5182, 0.9835], ["H", "2i", 0.313, 0.4743, 0.4512], ["H", "2i", 0.365, 0.8585, 0.0871], ["S", "2i", 0.0824, 0.3416, 0.7947], ["F", "2i", 0.4832, 0.0337, 0.8145]], "relaxed_in": "r²SCAN+rVV10", "starting_structure": "a measured one from the Crystallography Open Database"}, "values": {"filled_shells": {"K 3p": {"electrons_per_atom": 6.0, "centre_eV": -10.67, "lower_mark_eV": -10.8, "upper_mark_eV": -10.5}, "C 2p": {"electrons_per_atom": 2.2, "centre_eV": -5.87, "lower_mark_eV": -9.3, "upper_mark_eV": -2.0}, "O 2p": {"electrons_per_atom": 4.8, "centre_eV": -2.69, "lower_mark_eV": -6.3, "upper_mark_eV": -0.5}, "N 2p": {"electrons_per_atom": 3.8, "centre_eV": -5.24, "lower_mark_eV": -10.4, "upper_mark_eV": -0.4}, "H 1s": {"electrons_per_atom": 0.5, "centre_eV": -6.09, "lower_mark_eV": -9.3, "upper_mark_eV": -2.5}, "S 3p": {"electrons_per_atom": 1.5, "centre_eV": -5.98, "lower_mark_eV": -8.7, "upper_mark_eV": -3.3}, "F 2p": {"electrons_per_atom": 5.3, "centre_eV": -4.92, "lower_mark_eV": -8.2, "upper_mark_eV": -2.8}}, "shares_within_0.3_eV_of_the_valence_band_top_percent": {"O 2p": 41, "N 2p": 40, "C 2p": 9, "H 1s": 2, "S 3p": 2, "F 2p": 1, "the rest": 5}, "shares_within_0.3_eV_of_the_conduction_band_bottom_percent": {"C 2p": 55, "O 2p": 29, "N 2p": 5, "H 1s": 4, "S 3p": 1, "F 2p": 1, "the rest": 5}, "shares_of_the_highest_filled_state_percent": {"N 2p": 45, "O 2p": 37, "C 2p": 9, "H 1s": 2, "S 3p": 2, "the rest": 5}, "shares_of_the_lowest_empty_state_percent": {"C 2p": 55, "O 2p": 28, "H 1s": 5, "N 2p": 4, "S 3p": 1, "F 2p": 1, "the rest": 6}}, "ground_state": {"method": "r²SCAN+rVV10", "program": "our DFT code", "energy_above_hull_meV_per_atom": 135, "magnetic_order": "none"}, "notes_on_the_results": {"notes": ["What a shell has below the lowest energy that is counted, as in the 2s bands of N, O and F, is left out, so its count can be short. That limit may run through a band here, so the marks and centres of N 2p may depend on it.", "The highest energy at which K 3p holds most of the states is −10.49 eV, and the next band begins 0.50 eV above that.", "The remaining notes are on the crystal's structure and ground state.", "Its volume ends 5% smaller than in the measured structure from which it began. The calculation leaves out thermal and zero-point expansion."]}, "run_times": {"this_property": ["Our DFT code, r²SCAN+rVV10 single point with density of states (42 atoms, 48 k-points, 504-point k-mesh for the density of states): 5.1 min on 16 vCPUs (Intel Xeon)."]}}